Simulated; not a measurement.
{"formula": "AgCu2TeSe4", "space_group": "I-42m", "property": "relaxed structure and formation energy", "method": {"name": "r²SCAN+rVV10", "program": "dft"}, "notes": ["A learned potential took the relaxation's first steps, and DFT finished it. No distortion of lower symmetry was looked for, except any that an order of spins or orbitals brings, so the crystal may be unstable against one.", "The values with spin–orbit coupling rest on a further run, with no atom moved. All the others leave it out.", "The hull is built from a list of measured and predicted phases of these elements, in the same method. Most of those were relaxed by a learned potential and then loosely by DFT, which in a few left the potential's cell as it was.", "In our tests the cohesive energies of 22 transition metals missed by 0.4 eV per atom on average, and a compound carries its elements' errors in proportion.", "The states at the Fermi level are averaged over about 0.1 eV.", "The formation energy is relative to fcc Ag, fcc Cu, trigonal Te and trigonal Se.", "Our list of phases has no other structure of this formula, so none was compared."], "caution": "Some of these results are doubtful; see the notes after them.", "structure": {"cell": {"a": 5.782, "c": 11.637}, "sites": [["Ag", "2a", 0, 0, 0], ["Cu", "4d", 0, 0.5, 0.25], ["Te", "2b", 0, 0, 0.5], ["Se", "8i", 0.2443, 0.2443, 0.146]], "relaxed_in": "r²SCAN+rVV10", "before_relaxation": {"source": "a calculated one from the Alexandria database", "space_group": "I-42m", "cell": {"a": 5.878, "c": 11.79}, "sites": [["Ag", "2a", 0, 0, 0], ["Cu", "4d", 0, 0.5, 0.25], ["Te", "2b", 0, 0, 0.5], ["Se", "8i", 0.245, 0.245, 0.1456]]}}, "values": {"formation_energy_eV_per_atom": -0.037, "energy_above_hull_meV_per_atom": 92, "cohesive_energy_eV_per_atom": 3.13, "band_gap_eV": 0.0, "states_at_fermi_level_per_eV_per_atom": 0.63, "unenhanced_sommerfeld_coefficient_mJ_per_K2_per_mol_of_atoms": 1.48, "density_g_per_cm3": 5.79, "volume_Å3_per_atom": 24.31, "magnetic_order": "none", "formation_energy_with_spin_orbit_eV_per_atom": -0.036, "band_gap_with_spin_orbit_eV": 0.0, "states_at_fermi_level_with_spin_orbit_per_eV_per_atom": 0.61, "dimensions_of_bonding": 3, "is_polar": false, "nearest_neighbours_Å": {"Cu–Se": 2.38, "Ag–Se": 2.62, "Te–Se": 2.69}, "neighbours": {"Ag": "4 Se at 2.62 Å [AgSe₄ tetrahedron, angles 99 to 115°]", "Cu": "4 Se at 2.38 Å [CuSe₄ tetrahedron, angles 105 to 119°]", "Te": "4 Se at 2.69 Å [TeSe₄ tetrahedron, angles 102 to 113°]", "Se": "2 Cu at 2.38 Å (119° apart), 1 Ag at 2.62 Å and 1 Te at 2.69 Å"}, "lowest_mixture_of_other_formulas": [{"formula": "CuSe2", "space_group": "Pnnm", "share_of_atoms": 0.562, "formation_energy_eV_per_atom": -0.147, "structure_is_from": "the Materials Project"}, {"formula": "Ag2Se", "space_group": "P2_12_12_1", "share_of_atoms": 0.188, "formation_energy_eV_per_atom": -0.125, "structure_is_from": "the Materials Project"}, {"formula": "CuSe", "space_group": "P-3m1", "share_of_atoms": 0.125, "formation_energy_eV_per_atom": -0.189, "structure_is_from": "our own calculations"}, {"formula": "Te", "share_of_atoms": 0.125}], "energy_above_that_mixture_meV_per_atom": 92}, "notes_on_the_results": {"notes": ["In a separate calculation of its elastic constants at 0 K, a strain lowered the structure's energy, so it came out mechanically unstable. These values are for it undistorted.", "Through its 4 Se, Ag shares corners with 8 Cu and 4 Te. Through its 4 Se, Cu shares corners with 4 Ag, 4 Cu (Cu–Se–Cu 119°) and 4 Te. Through its 4 Se, Te shares corners with 4 Ag and 8 Cu.", "No lower state came from starting with parallel or opposed spins. The first, coarse run had moments, which died in the relaxation."], "on_the_method": {"known_error": "On compounds with a large volume per atom in our tests, it missed measured formation enthalpies by 0.06 eV per atom and volumes by 1.7% on average. Its competing phases and elements may have used any of our builds. Put on one zero, their energies agreed within 0.13 meV per atom in nine of ten, but about one magnetic run in fifty ended in another state."}}, "run_times": {"relaxation_and_ground_state": ["The learned potential PET-MAD, first guess at the structure, which DFT may not use (8 atoms): 14 s on 4 vCPUs (AMD EPYC).", "r²SCAN+rVV10 single point, 8 runs (8 atoms): from 13 s (200 k-points, light settings) to 27 s (200 k-points, spin-polarised, light settings) on 4 vCPUs (AMD EPYC), summing to 2.7 min.", "r²SCAN+rVV10 single point, 4 runs (16 atoms, spin-polarised, light settings): from 18 s (100 k-points) to 24 s (108 k-points) on 16 vCPUs (AMD EPYC), summing to 83 s.", "r²SCAN+rVV10 relaxation, 2 runs (8 atoms, 200 k-points, spin-polarised, 5 steps): 19 to 28 s each on 16 vCPUs (AMD EPYC).", "r²SCAN+rVV10 single point with band energies (8 atoms, 245 k-points, bands at 105 k-points): 13 s on 16 vCPUs (AMD EPYC).", "r²SCAN+rVV10 single point with density of states (8 atoms, 5×5×5 k-mesh, 10×10×10 k-mesh for the density of states): 12 s on 16 vCPUs (AMD EPYC).", "r²SCAN+rVV10+SOC single point with density of states (8 atoms, 5×5×5 k-mesh, 10×10×10 k-mesh for the density of states): 28 s on 16 vCPUs (AMD EPYC).", "Together these used 61 vCPU-minutes."]}}